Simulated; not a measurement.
{"formula": "Ca3Ni6As5", "space_group": "Pmmn", "property": "relaxed structure and formation energy", "method": {"name": "r²SCAN", "program": "dft", "known_error": "On compounds other than oxides and halides in our tests, it missed measured formation enthalpies by 0.06 eV per atom and volumes by 1.6% on average. Its competing phases and elements may have used any of our builds. Put on one zero, their energies agreed within 0.13 meV per atom in nine of ten, but about one magnetic run in fifty ended in another state."}, "notes": ["A learned potential took the relaxation's first steps, and DFT finished it. No distortion of lower symmetry was looked for, except any that an order of spins or orbitals brings, so the crystal may be unstable against one.", "The hull is built from a list of measured and predicted phases of these elements, in the same method. Most of those were relaxed by a learned potential and then loosely by DFT, which in a few left the potential's cell as it was.", "In our tests the cohesive energies of 22 transition metals missed by 0.4 eV per atom on average, and a compound carries its elements' errors in proportion.", "The states at the Fermi level are averaged over about 0.1 eV.", "A label such as Ca1 counts that element's sites, in the structure's order.", "The formation energy is relative to fcc Ca, ferromagnetic fcc Ni and black As (not its usual form).", "Our list of phases has no other structure of this formula, so none was compared."], "values": {"formation_energy_eV_per_atom": -0.716, "energy_above_hull_meV_per_atom": 13, "cohesive_energy_eV_per_atom": 4.18, "band_gap_eV": 0.0, "states_at_fermi_level_per_eV_per_atom": 0.65, "unenhanced_sommerfeld_coefficient_mJ_per_K2_per_mol_of_atoms": 1.54, "density_g_per_cm3": 6.21, "volume_Å3_per_atom": 16.17, "magnetic_order": "none", "dimensions_of_bonding": 3, "is_polar": false, "nearest_neighbours_Å": {"Ni–As": 2.33, "Ni–Ni": 2.48, "Ca–As": 2.96, "Ca–Ni": 2.99}, "neighbours": {"Ca1": "6 As (2 at 2.96 and 4 at 3.02 Å) and 10 Ni at 3.02 to 3.23 Å [CaAs₆ trigonal prism; 1 more As at 3.59 Å]", "Ca2": "7 Ni at 2.99 to 3.25 Å and 6 As (2 at 3.00 and 4 at 3.03 Å) [CaAs₆ trigonal prism; 1 more As at 3.59 Å]", "Ni1": "2 Ni at 2.48 Å, 4 As at 2.48 Å and 4 Ca (2 at 3.05 and 2 at 3.11 Å)", "Ni2 and Ni3": "4 As at 2.33 to 2.39 Å, 4 Ni at 2.70 to 2.82 Å and 4 Ca at 3.02 to 3.25 Å [NiAs₄ tetrahedron, angles 107 to 117°]", "Ni4": "4 As (3 at 2.39 and 1 at 2.40 Å), 1 Ni at 2.48 Å and 2 Ca at 2.99 Å [NiAs₄, with angles of 93, 109, 118 and 119°]", "As1": "4 Ni (2 at 2.33 and 2 at 2.36 Å) and 4 Ca at 3.03 Å", "As2": "5 Ni (2 at 2.39, 1 at 2.40 and 2 at 2.48 Å) and 3 Ca (1 at 2.96 and 2 at 3.03 Å)", "As3": "5 Ni (2 at 2.36, 1 at 2.38 and 2 at 2.39 Å) and 4 Ca (2 at 3.00 and 2 at 3.02 Å)"}, "shortest_distances_of_other_pairs_Å": {"Ca–Ca": 3.76}, "lowest_mixture_of_other_formulas": [{"formula": "CaNi3As2", "space_group": "C2/m", "share_of_atoms": 0.857, "formation_energy_eV_per_atom": -0.635, "structure_is_from": "Alexandria"}, {"formula": "CaAs", "space_group": "P-62m", "share_of_atoms": 0.143, "formation_energy_eV_per_atom": -1.288, "structure_is_from": "the Materials Project"}], "energy_above_that_mixture_meV_per_atom": 13}, "structure": {"origin_choice": 2, "cell": {"a": 3.89, "b": 11.888, "c": 9.791}, "sites": [["Ca", "2a", 0.25, 0.25, 0.2463], ["Ca", "4e", 0.25, 0.5917, 0.2471], ["Ni", "2b", 0.25, 0.75, 0.0015], ["Ni", "2b", 0.25, 0.75, 0.5176], ["Ni", "4e", 0.25, 0.0785, 0.4927], ["Ni", "4e", 0.25, 0.5637, 0.8883], ["As", "2a", 0.25, 0.25, 0.6134], ["As", "4e", 0.25, 0.1212, 0.9874], ["As", "4e", 0.25, 0.5781, 0.6444]], "relaxed_in": "r²SCAN", "before_relaxation": {"source": "a calculated one from the Alexandria database", "space_group": "Pmmn", "origin_choice": 2, "cell": {"a": 3.95, "b": 12.043, "c": 9.754}, "sites": [["Ca", "2a", 0.25, 0.25, 0.2469], ["Ca", "4e", 0.25, 0.5895, 0.248], ["Ni", "2b", 0.25, 0.75, 0.0029], ["Ni", "2b", 0.25, 0.75, 0.5144], ["Ni", "4e", 0.25, 0.0795, 0.4942], ["Ni", "4e", 0.25, 0.5642, 0.8898], ["As", "2a", 0.25, 0.25, 0.6183], ["As", "4e", 0.25, 0.1214, 0.9859], ["As", "4e", 0.25, 0.5792, 0.6433]]}}, "notes_on_the_results": {"notes": ["Through its 6 As, Ca1 shares edges with 4 Ca and 10 Ni, and corners with 8 Ca (Ca–As–Ca 135 to 138°) and 10 Ni. Through its 6 As, Ca2 shares faces with 2 Ca, edges with 2 Ca and 8 Ni, and corners with 6 Ca (Ca–As–Ca 126 to 138°) and 12 Ni. Through its 4 As, each Ni shares edges with 4 to 5 Ca and 3 to 4 Ni, and corners with 3 to 8 Ca and 6 to 10 Ni (Ni–As–Ni 109 to 142°).", "No lower state came from starting with parallel or opposed spins."]}, "run_times": {"relaxation_and_ground_state": ["The learned potential PET-OMat, first guess at the structure, which DFT may not use (28 atoms): 15 s on 4 vCPUs (AMD EPYC).", "r²SCAN single point (28 atoms, 20 k-points, spin-polarised): 71 s on 4 vCPUs (Intel Xeon).", "r²SCAN single point, 13 runs: from 12 s (28 atoms, 84 k-points, light settings) to 2.1 min (56 atoms, 40 k-points, spin-polarised, light settings) on 16 vCPUs (Intel Xeon), summing to 11 min.", "r²SCAN relaxation (28 atoms, 84 k-points, 5 steps): 35 s on 16 vCPUs (Intel Xeon).", "r²SCAN single point with band energies (28 atoms, 108 k-points, bands at 117 k-points): 89 s on 16 vCPUs (Intel Xeon).", "Together these used 3.5 vCPU-hours."]}}